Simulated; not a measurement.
{"formula": "Mo5Cr4", "space_group": "I4/mmm", "property": "plasma frequency and Fermi velocity", "method": {"name": "r²SCAN", "program": "The DFT code and BoltzTraP2 26.3.1", "known_error": "In our tests on 28 metals, its plasma frequencies missed the measured ones by 13% in the median and were mostly too high, most of all in the magnets Fe and FeSn, at 1.7 and 2.6 times the measured."}, "notes": ["BoltzTraP2 interpolated the bands from 1344 irreducible k-points. The sums over the Fermi surface are at 300 K, without spin–orbit coupling. The plasma frequency is Drude's, unscreened. All electrons are taken to have one mean free path λ, which isn't calculated. Correlations that make electrons heavier are left out.", "These are the figures of the magnetic order that is given, and can change much with that order.", "The remaining notes are on the crystal's structure and ground state.", "r²SCAN puts the magnetic metals Cr, Fe and Co too low in energy beside many of their compounds, so one that has been made can seem unstable, most of all where that element is among its competing phases.", "r²SCAN can give a metal moments that are too large, or that the real one lacks, and can choose the wrong order."], "structure": {"cell": {"a": 9.196, "c": 3.081}, "sites": [["Mo", "2a", 0, 0, 0], ["Mo", "8h", 0.3309, 0.3309, 0], ["Cr", "8i", 0.3375, 0, 0]], "relaxed_in": "r²SCAN", "starting_structure": "a calculated one from the Alexandria database"}, "values": {"plasma_frequency_eV": 3.86, "rms_fermi_velocity_1e5_m_per_s": 5.17, "resistivity_times_mean_free_path_1e-16_ohm_m2": 17.9, "lowest_plasma_frequency_eV": 3.57, "highest_plasma_frequency_eV": 4.38, "resistivity_times_mean_free_path_along_best_axis_1e-16_ohm_m2": 14.3, "resistivity_times_mean_free_path_along_worst_axis_1e-16_ohm_m2": 20.5}, "ground_state": {"method": "r²SCAN", "program": "dft", "energy_above_hull_meV_per_atom": 131, "magnetic_order": "antiferromagnetic"}, "notes_on_the_results": {"notes": ["The plasma frequency is 3.57 eV in the ab plane and 4.38 along c, with a root mean square of 3.86. On their own k-mesh, these sums have 0.31 states per eV and atom at the Fermi level.", "The resistivity times λ is 20.5 × 10⁻¹⁶ Ω m² in the ab plane and 14.3 along c, with a harmonic mean of 17.9."]}, "run_times": {"this_property": ["r²SCAN single point with band energies, 13 runs (18 atoms, 352 k-points, spin-polarised): from 16 s (bands at 45 k-points) to 1.9 min (bands at 320 k-points) on 16 vCPUs, summing to 12 min.", "BoltzTraP2, band interpolation and Boltzmann transport, 5 runs (18 atoms): from 5 s (26 bands, 45 irreducible k-points) to 22 s (28 bands, 1,344 irreducible k-points) on 4 vCPUs (Intel Xeon), summing to 51 s.", "Together these used 3.3 vCPU-hours."]}}